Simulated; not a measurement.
{"formula": "BiCo2F9", "space_group": "C2", "property": "dielectric response", "method": {"name": "r²SCAN+U (U = 2.3 eV on Co) finite displacements for the vibrations and the Born charges, by forces and Berry phases, and HSE06 perturbation theory for the electronic permittivity, at 0 K, in its magnetic order", "program": "dft", "known_error": "In our tests of this method on magnetic insulators in which HSE06 gave a value, most of them with a U, the electronic permittivity was typically 5% from the measured one (12 crystals, whose mean errors reached 10%), and the static one typically 7% (15, many measured at room temperature, whose mean errors reached 21%)."}, "notes": ["Perturbation theory here doesn't take r²SCAN with spin, so the electronic permittivity is HSE06's, on the same structure.", "r²SCAN can greatly overstate the polar distortion of a salt of Pb or Bi, and the frequencies and the static permittivity may then be well off.", "The indices and the reflectance, at normal incidence, hold well below the gap and above the vibrations, and the polarisability is by Clausius and Mossotti's relation. A single permittivity is a mean over directions, and the single index and the reflectance follow from the mean electronic permittivity. The principal indices are listed lowest first, and the birefringence is their spread.", "Tensors have x along a and y in the plane of a and b, and a Born tensor is that of the atom at its site's listed position, with a row for each direction of the field. An element's sites are numbered in the structure's order.", "The listed frequencies are harmonic, at Γ and transverse, with each degenerate set given once. Stability away from Γ wasn't calculated.", "The static permittivity is for a cell that keeps its shape, so it leaves out any part from a piezoelectric strain.", "The values leave out spin–orbit coupling.", "The remaining notes are on the crystal's structure and ground state.", "In our tests on five chlorides and bromides, the gap in r²SCAN with a U was up to 1.5 eV too narrow. We have tested no fluoride, whose gap may be several eV too narrow.", "r²SCAN+U can choose the wrong magnetic order, or give one to a crystal that really has none.", "With a U, an order of the d orbitals can distort a crystal far more than it really does."], "caution": "The crystal's structure or ground state is in some doubt; see the notes after the results.", "structure": {"cell": {"a": 8.575, "b": 5.222, "c": 7.346, "beta": 90.66}, "sites": [["Bi", "2a", 0, 0, 0], ["Co", "4c", 0.1688, 0.4986, 0.3539], ["F", "2b", 0, 0.6259, 0.5], ["F", "4c", 0.0213, 0.3375, 0.2079], ["F", "4c", 0.1612, 0.7841, 0.1806], ["F", "4c", 0.1749, 0.8499, 0.8032], ["F", "4c", 0.1907, 0.1859, 0.5063]], "relaxed_in": "r²SCAN+U (U = 2.3 eV on Co)", "starting_structure": "a calculated one, made by putting other elements into a structure from the Materials Project or the Crystallography Open Database and relaxing it with the learned potential PET-OMat"}, "values": {"static_permittivity": 10.2, "electronic_permittivity": 2.91, "ionic_permittivity": 7.29, "refractive_index": 1.71, "principal_refractive_indices": [1.668, 1.684, 1.764], "birefringence": 0.096, "reflectance_below_the_gap": 0.068, "electronic_polarisability_Å3_per_formula_unit": 15.3, "static_permittivity_tensor": [[8.36, 0, 0.73], [0, 9.56, 0], [0.73, 0, 12.7]], "electronic_permittivity_tensor": [[2.81, 0, 0.1], [0, 2.84, 0], [0.1, 0, 3.08]], "born_charges_e": [{"site": "Bi", "mean": 4.45, "tensor": [[4.01, 0, 0.05], [0, 4.07, 0], [-0.04, 0, 5.28]]}, {"site": "Co", "mean": 3.81, "tensor": [[3.7, -0.4, 0.26], [0.82, 3.66, 0.02], [0.2, 0.25, 4.07]]}, {"site": "F1", "mean": -1.2, "tensor": [[-1.62, 0, 0.74], [0, -0.7, 0], [0.94, 0, -1.27]]}, {"site": "F2", "mean": -1.42, "tensor": [[-1.01, -0.54, -0.65], [-0.6, -1.6, -0.98], [-0.58, -1.0, -1.63]]}, {"site": "F3", "mean": -1.36, "tensor": [[-1.03, 0.6, -0.56], [0.59, -1.51, 1.05], [-0.56, 0.93, -1.55]]}, {"site": "F4", "mean": -1.34, "tensor": [[-1.8, 0.07, 1.05], [0.23, -0.69, -0.13], [1.03, -0.08, -1.54]]}, {"site": "F5", "mean": -1.32, "tensor": [[-1.05, 0.52, -0.5], [0.52, -1.54, 0.75], [-0.54, 0.87, -1.36]]}], "infrared_active_frequencies_cm-1": [76, 78, 103, 104, 117, 130, 138, 173, 177, 184, 185, 190, 203, 211, 227, 250, 263, 275, 277, 284, 302, 308, 318, 336, 374, 376, 396, 419, 449, 486, 493, 591, 594], "permittivity_that_each_adds": [0.11, 0.06, 0.01, 0.47, 0.47, 0.6, 0.1, 0.02, 0.11, 1.37, 0.06, 0.38, 0.49, 0.0, 0.21, 0.05, 0.0, 0.13, 0.03, 0.01, 0.08, 0.31, 0.33, 0.16, 0.11, 0.04, 0.41, 0.07, 0.43, 0.28, 0.36, 0.01, 0.02], "other_optical_frequencies_cm-1": [], "highest_polar_longitudinal_frequency_cm-1": 647}, "ground_state": {"method": "r²SCAN+U", "program": "dft", "energy_above_hull_meV_per_atom": 44, "magnetic_order": "antiferromagnetic"}, "notes_on_the_results": {"notes": ["Of the 7.29 that the ions add to the mean permittivity, 1.37 comes from the vibration at 184 cm⁻¹ (kinetic energy 85% F and 11% Bi) and 0.60 from that at 130 cm⁻¹ (52% F, 35% Bi and 13% Co). The lowest vibration that adds 0.1 or more is at 76 cm⁻¹ (83% F), and adds 0.11. The polar vibrations' mean frequency, weighted by what each adds and taken over inverse squares, is 173 cm⁻¹.", "The lowest optical vibration's kinetic energy is 83% F, and the highest one's 93% F.", "For comparison, the crystal was relaxed again and calculated wholly in PBEsol, with a U of 3.32 eV on Co. Its volume there is 5.4% larger. Its gap on the k-mesh is then 1.49 eV. That gives a mean electronic permittivity of 3.75 and a static one of 11.8, with the lowest vibration at 72 cm⁻¹. That relaxation, and any run in PBEsol with phonons or Berry phases, count in this record's times, but not in its values.", "The remaining notes are on the crystal's structure and ground state.", "The crystal's relaxation began in space group P321 with 12 atoms in the primitive cell, and didn't keep that symmetry."]}, "run_times": {"this_property": ["r²SCAN+U finite-difference Γ-point phonons with their ground state (12 atoms, 96 k-points, spin-polarised): 13 min on 16 vCPUs (AMD EPYC).", "r²SCAN+U single point with Berry-phase polarisation, 37 runs (12 atoms, 144 k-points, spin-polarised): 18 to 73 s each on 16 vCPUs, summing to 20 min.", "HSE06 single point (12 atoms, 30 k-points, spin-polarised): 7.6 min on 16 vCPUs (Intel Xeon).", "HSE06 DFPT permittivity and Born charges with their ground state (12 atoms, 30 k-points, further k-points of its own for the field's response, spin-polarised): 7.1 min on 16 vCPUs (AMD EPYC).", "PBEsol+U single point, 4 runs (12 atoms, spin-polarised): from 12 s (36 k-points, light settings) to 23 s (63 k-points) on 4 vCPUs (AMD EPYC), summing to 68 s.", "PBEsol+U search for the lowest filling of the orbitals, 2 runs (12 atoms, 18 k-points, spin-polarised, light settings): 16 to 34 s each on 4 vCPUs (AMD EPYC).", "PBEsol+U relaxation, 3 runs (12 atoms, spin-polarised): from 34 s (63 k-points, 9 steps) to 41 s (64 k-points, 7 steps) on 16 vCPUs (AMD EPYC), summing to 1.9 min.", "PBEsol+U single point with band energies, 2 runs (12 atoms, 245 k-points, spin-polarised): 31 s (bands at 98 k-points) and 42 s (bands at 181 k-points) on 16 vCPUs (AMD EPYC).", "PBEsol+U DFPT Γ-point phonons, permittivity and Born charges with their ground state (12 atoms, 84 k-points, 336-point k-mesh for the field's response in a reduced basis, 672-point k-mesh for the sum of the electric susceptibility, spin-polarised): 25 min on 16 vCPUs (AMD EPYC).", "Together these used 20 vCPU-hours."]}}